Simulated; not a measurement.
{"formula": "C10H8N2O2S", "space_group": "P-1", "property": "band gap", "method": {"name": "HSE06, without phonons or spin–orbit coupling, but for the values that name the coupling", "program": "dft", "known_error": ""}, "notes": ["Coordinates of k are in the reciprocal axes of the conventional cell."], "caution": "The crystal's structure or ground state is in some doubt; see the notes after the results.", "structure": {"cell": {"a": 4.902, "b": 6.329, "c": 15.121, "alpha": 97.62, "beta": 97.04, "gamma": 90.81}, "sites": [["C", "2i", 0.1012, 0.4787, 0.359], ["C", "2i", 0.0875, 0.2842, 0.3929], ["C", "2i", 0.1214, 0.8615, 0.6464], ["C", "2i", 0.0889, 0.4746, 0.7112], ["C", "2i", 0.2911, 0.2332, 0.4687], ["C", "2i", 0.3391, 1.0347, 0.1545], ["C", "2i", 0.3118, 0.8169, 0.7175], ["C", "2i", 0.297, 0.6212, 0.7509], ["C", "2i", 0.4994, 0.4325, 0.1742], ["C", "2i", 0.4734, 1.0185, 0.245], ["H", "2i", 0.1389, 0.015, 0.6228], ["H", "2i", 0.2646, 0.5952, 0.3864], ["H", "2i", 0.073, 0.3218, 0.7352], ["H", "2i", 0.2985, 0.4687, 0.1959], ["H", "2i", 0.2457, 0.3161, 0.5333], ["H", "2i", 0.2885, 0.0624, 0.4725], ["H", "2i", 0.5725, 0.5671, 0.1445], ["H", "2i", 0.4993, 0.2825, 0.4599], ["O", "2i", 0.2938, 0.8377, 0.9471], ["O", "2i", 0.4127, 0.8735, 0.2865], ["N", "2i", 0.0147, 0.2407, 0.8986], ["N", "2i", 0.1482, 0.8885, 0.1224], ["S", "2i", 0.4321, 0.2173, 0.0815]], "relaxed_in": "r²SCAN+rVV10", "starting_structure": "a measured one from the Crystallography Open Database"}, "values": {"band_gap_eV": 3.66, "gap_type": "indirect", "valence_top_at": "zone-boundary point k = (0.5, 0, −0.5)", "conduction_bottom_at": "zone-boundary point k = (0, 0.5, −0.5)", "least_direct_gap_eV": 3.7, "least_direct_gap_at": "zone-boundary point k = (0.5, 0.5, −0.5)", "band_gap_with_spin_orbit_eV": 3.66}, "ground_state": {"method": "r²SCAN+rVV10", "program": "dft", "energy_above_hull_meV_per_atom": 334, "band_gap_eV": 2.68, "magnetic_order": "none"}, "notes_on_the_results": {"notes": ["Spin–orbit coupling doesn't change the gap in r²SCAN on this structure, and so is taken not to change HSE06's.", "The remaining notes are on the crystal's structure and ground state.", "The crystal's relaxation moved far from the starting structure.", "Its cell's b ends 10% shorter than in the measured structure from which it began. The calculation leaves out thermal and zero-point expansion."]}, "run_times": {"this_property": ["HSE06 single point with band energies (46 atoms, 24 k-points, bands at 5 k-points): 20 s on 32 vCPUs (AMD EPYC).", "r²SCAN single point, 2 runs (46 atoms): 6 s (24 k-points) and 10 s (84 k-points) on 16 vCPUs (AMD EPYC).", "r²SCAN single point with band energies, 3 runs (46 atoms, 24 k-points): from 9 s (bands at 45 k-points) to 19 s (bands at 103 k-points) on 16 vCPUs (AMD EPYC), summing to 39 s.", "r²SCAN+SOC single point with band energies (46 atoms, 24 k-points, with a search for the band edges over many further k-points): 18 s on 16 vCPUs (Intel Xeon).", "Together these used 30 vCPU-minutes.", "Of these, the runs added for a study of the band edges with spin–orbit coupling (methods run: r²SCAN, r²SCAN+SOC) used 19 vCPU-minutes.", "A calculation may also rest on runs that weren't added for it."]}}